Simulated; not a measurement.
{"formula": "Mg2Ni3P", "space_group": "P6_3/mmc", "property": "plasma frequency and Fermi velocity", "method": {"name": "r²SCAN", "program": "The DFT code and BoltzTraP2 26.3.1", "known_error": "In our tests on 28 metals, its plasma frequencies missed the measured ones by 13% in the median and were mostly too high, most of all in the magnets Fe and FeSn, at 1.7 and 2.6 times the measured."}, "notes": ["BoltzTraP2 interpolated the bands from 1729 irreducible k-points. The sums over the Fermi surface are at 300 K, without spin–orbit coupling. The plasma frequency is Drude's, unscreened. All electrons are taken to have one mean free path λ, which isn't calculated. Correlations that make electrons heavier are left out."], "structure": {"cell": {"a": 4.914, "c": 7.234}, "sites": [["Mg", "4f", "1/3", "2/3", 0.0615], ["Ni", "6h", 0.8327, 0.6654, 0.25], ["P", "2a", 0, 0, 0]], "relaxed_in": "r²SCAN", "starting_structure": "a calculated one from the Open Quantum Materials Database"}, "values": {"plasma_frequency_eV": 3.08, "rms_fermi_velocity_1e5_m_per_s": 2.75, "resistivity_times_mean_free_path_1e-16_ohm_m2": 16.6, "lowest_plasma_frequency_eV": 2.57, "highest_plasma_frequency_eV": 3.92, "resistivity_times_mean_free_path_along_best_axis_1e-16_ohm_m2": 10.3, "resistivity_times_mean_free_path_along_worst_axis_1e-16_ohm_m2": 23.8}, "ground_state": {"method": "r²SCAN", "program": "dft", "energy_above_hull_meV_per_atom": 0, "magnetic_order": "none"}, "notes_on_the_results": {"notes": ["The plasma frequency is 2.57 eV in the ab plane and 3.92 along c, with a root mean square of 3.08. On their own k-mesh, these sums have 0.61 states per eV and atom at the Fermi level.", "The resistivity times λ is 23.8 × 10⁻¹⁶ Ω m² in the ab plane and 10.3 along c, with a harmonic mean of 16.6."]}, "run_times": {"this_property": ["r²SCAN single point with band energies (12 atoms, 384 k-points, bands at 56 k-points): 16 s on 4 vCPUs (AMD EPYC).", "r²SCAN single point with band energies, 9 runs (12 atoms, 384 k-points): from 8 s (bands at 120 k-points) to 22 s (bands at 864 k-points) on 16 vCPUs (AMD EPYC), summing to 2.5 min.", "BoltzTraP2, band interpolation and Boltzmann transport, 5 runs (12 atoms, 6 bands): from 3 s (56 irreducible k-points) to 23 s (1,729 irreducible k-points) on 4 vCPUs (Intel Xeon), summing to 41 s.", "Together these used 44 vCPU-minutes."]}}